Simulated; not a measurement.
{"material": "amorphous Y₀.₈Ca₀.₂O₁.₄ on GaN", "family": "amorphous insulators on GaN and silicon carbide", "design": {"channel": "GaN", "host": "Y", "guest": "Ca", "share": 0.2, "nitrogen": 0}, "what": "one periodic stack of amorphous Y₀.₈Ca₀.₂O₁.₄ and GaN(0001), with two interfaces", "formula": "Ca9Ga120Y36H18N120O72", "method": "Quenched from the melt with the learned potential PET-MAD, and partly relaxed in r²SCAN with the channel's inner planes held. The barriers use this stack's line-up, HSE06 edges for the channel, and dielectric-dependent PBE0 edges for the vibrating glass. The channel is two mirrored halves, whose backs are capped with hydrogen and face each other across a gap.", "check_against_measurements": {"summary": "Barriers for holes were compared with 18 photoemission values from three groups, mostly of simple oxides on GaN. A change of insulator within one group's values was 0.63 eV off, against 1.03 eV for predicting no change, but among the metal oxides alone it was hardly better than predicting no change. Barriers for electrons failed the same check (1.6 eV off, no better than no change), and oxynitrides, the interface's own dipole and the other properties are unchecked.", "properties": {"barrier for holes": {"bar": "missed, with an error in a change of 0.63 eV, where 0.5 was allowed and predicting no change gives 1.03", "least_change_taken_as_resolved": "0.65 eV"}}, "failed": {"barrier for electrons": "an error in a change of 1.63 eV, against a bar of 0.50 and 1.60 for predicting no change"}}, "known_limit": "Against 12 measured cases on GaN and SiC, ten of this method's conduction edges were within about 0.8 eV, as often high as low. MgO's was about 3 eV too low, and that of an oxide of Al and Ti 1.5 eV too high. So a change in the barrier for electrons between insulators was no better than predicting none.", "caveats": ["By our own rule, a cell is partly crystallised if its cations' strongest Bragg peak is over half a perfect crystal's. Glassy ones have 0.15 to 0.4 of it, and some lie between.", "The hybrid's gaps of these glasses can miss those of real films by about 2 eV either way. Silica's is 9.9 eV against a measured 8.9 (Afanas'ev and Stesmans, 2000), and MgO's barriers on GaN are 2.3 eV for holes and 0.1 for electrons, against a measured 1.2 and 2.8 (Supardan and colleagues, 2019)."], "quench_ps": 13.8, "partly_crystallised": false, "strongest_bragg_peak_of_the_cations": 0.328, "barriers_ev": {"electrons": 1.307, "holes": 1.047}, "r2scan_gap_at_one_k_point_ev": 2.42, "largest_force_left_ev_angstrom": 0.039, "structure_from_learned_potential": {"lattice_angstrom": [[9.567, 5.524, 0.0], [-9.567, 5.524, 0.0], [0.0, 0.0, 48.72]], "sites_fractional": [["Ga", 0.9978, 0.5021, 0.567], ["Ga", 0.1729, 0.8504, 0.5788], ["Ga", 0.0019, 0.0067, 0.5753], ["Ga", 0.1736, 0.3447, 0.5769], ["Ga", 0.3353, 0.6752, 0.5778], ["Ga", 0.3333, 0.1754, 0.5761], ["Ga", 0.5109, 0.5052, 0.5756], ["Ga", 0.6633, 0.8332, 0.5774], ["Ga", 0.5065, 0.0095, 0.5777], ["Ga", 0.6686, 0.3341, 0.5742], ["Ga", 0.8452, 0.6754, 0.5757], ["Ga", 0.8354, 0.1706, 0.5773], ["N", 0.1662, 0.6743, 0.5645], ["N", 0.3385, 0.0086, 0.5635], ["N", 0.167, 0.1756, 0.5625], ["N", 0.3419, 0.5106, 0.5636], ["N", 0.499, 0.8387, 0.5634], ["N", 0.5021, 0.3361, 0.5621], ["N", 0.676, 0.6737, 0.563], ["N", 0.8315, 0.002, 0.5634], ["N", 0.6718, 0.1694, 0.5621], ["N", 0.8333, 0.5047, 0.5606], ["N", 0.0078, 0.8429, 0.5624], ["N", 0.0031, 0.3368, 0.5627], ["Ga", 0.1697, 0.6708, 0.5225], ["Ga", 0.3345, 0.0013, 0.5234], ["Ga", 0.1668, 0.1675, 0.5227], ["Ga", 0.3348, 0.5016, 0.5233], ["Ga", 0.5005, 0.8346, 0.5234], ["Ga", 0.4995, 0.3333, 0.5224], ["Ga", 0.668, 0.6681, 0.5229], ["Ga", 0.8325, 0.9996, 0.5233], ["Ga", 0.667, 0.166, 0.5226], ["Ga", 0.831, 0.5006, 0.5209], ["Ga", 0.0015, 0.8347, 0.5228], ["Ga", 0.0001, 0.3306, 0.5219], ["N", 0.0, 0.5, 0.5094], ["N", 0.1667, 0.8333, 0.5094], ["N", 0.0, 0.0, 0.5094], ["N", 0.1667, 0.3333, 0.5094], ["N", 0.3333, 0.6667, 0.5094], ["N", 0.3333, 0.1667, 0.5094], ["N", 0.5, 0.5, 0.5094], ["N", 0.6667, 0.8333, 0.5094], ["N", 0.5, 0.0, 0.5094], ["N", 0.6667, 0.3333, 0.5094], ["N", 0.8333, 0.6667, 0.5094], ["N", 0.8333, 0.1667, 0.5094], ["Ga", 0.0, 0.5, 0.4693], ["Ga", 0.1667, 0.8333, 0.4693], ["Ga", 0.0, 0.0, 0.4693], ["Ga", 0.1667, 0.3333, 0.4693], ["Ga", 0.3333, 0.6667, 0.4693], ["Ga", 0.3333, 0.1667, 0.4693], ["Ga", 0.5, 0.5, 0.4693], ["Ga", 0.6667, 0.8333, 0.4693], ["Ga", 0.5, 0.0, 0.4693], ["Ga", 0.6667, 0.3333, 0.4693], ["Ga", 0.8333, 0.6667, 0.4693], ["Ga", 0.8333, 0.1667, 0.4693], ["N", 0.1667, 0.6667, 0.4561], ["N", 0.3333, 1.0, 0.4561], ["N", 0.1667, 0.1667, 0.4561], ["N", 0.3333, 0.5, 0.4561], ["N", 0.5, 0.8333, 0.4561], ["N", 0.5, 0.3333, 0.4561], ["N", 0.6667, 0.6667, 0.4561], ["N", 0.8333, 1.0, 0.4561], ["N", 0.6667, 0.1667, 0.4561], ["N", 0.8333, 0.5, 0.4561], ["N", 0.0, 0.8333, 0.4561], ["N", 1.0, 0.3333, 0.4561], ["Ga", 0.1667, 0.6667, 0.416], ["Ga", 0.3333, 1.0, 0.416], ["Ga", 0.1667, 0.1667, 0.416], ["Ga", 0.3333, 0.5, 0.416], ["Ga", 0.5, 0.8333, 0.416], ["Ga", 0.5, 0.3333, 0.416], ["Ga", 0.6667, 0.6667, 0.416], ["Ga", 0.8333, 1.0, 0.416], ["Ga", 0.6667, 0.1667, 0.416], ["Ga", 0.8333, 0.5, 0.416], ["Ga", 0.0, 0.8333, 0.416], ["Ga", 1.0, 0.3333, 0.416], ["N", 0.0, 0.5, 0.4028], ["N", 0.1667, 0.8333, 0.4028], ["N", 0.0, 0.0, 0.4028], ["N", 0.1667, 0.3333, 0.4028], ["N", 0.3333, 0.6667, 0.4028], ["N", 0.3333, 0.1667, 0.4028], ["N", 0.5, 0.5, 0.4028], ["N", 0.6667, 0.8333, 0.4028], ["N", 0.5, 0.0, 0.4028], ["N", 0.6667, 0.3333, 0.4028], ["N", 0.8333, 0.6667, 0.4028], ["N", 0.8333, 0.1667, 0.4028], ["Ga", 0.0, 0.5, 0.3627], ["Ga", 0.1667, 0.8333, 0.3627], ["Ga", 0.0, 0.0, 0.3627], ["Ga", 0.1667, 0.3333, 0.3627], ["Ga", 0.3333, 0.6667, 0.3627], ["Ga", 0.3333, 0.1667, 0.3627], ["Ga", 0.5, 0.5, 0.3627], ["Ga", 0.6667, 0.8333, 0.3627], ["Ga", 0.5, 0.0, 0.3627], ["Ga", 0.6667, 0.3333, 0.3627], ["Ga", 0.8333, 0.6667, 0.3627], ["Ga", 0.8333, 0.1667, 0.3627], ["N", 0.1667, 0.6667, 0.3495], ["N", 0.3333, 1.0, 0.3495], ["N", 0.1667, 0.1667, 0.3495], ["N", 0.3333, 0.5, 0.3495], ["N", 0.5, 0.8333, 0.3495], ["N", 0.5, 0.3333, 0.3495], ["N", 0.6667, 0.6667, 0.3495], ["N", 0.8333, 1.0, 0.3495], ["N", 0.6667, 0.1667, 0.3495], ["N", 0.8333, 0.5, 0.3495], ["N", 0.0, 0.8333, 0.3495], ["N", 1.0, 0.3333, 0.3495], ["H", 0.3333, 1.0, 0.3286], ["H", 0.1667, 0.1667, 0.3286], ["H", 0.3333, 0.5, 0.3286], ["H", 0.5, 0.8333, 0.3286], ["H", 0.6667, 0.6667, 0.3286], ["H", 0.6667, 0.1667, 0.3286], ["H", 0.8333, 0.5, 0.3286], ["H", 0.0, 0.8333, 0.3286], ["H", 1.0, 0.3333, 0.3286], ["Ga", 0.9881, 0.4966, 0.0007], ["Ga", 0.1682, 0.8247, 0.001], ["Ga", 0.9934, 0.9948, 0.9993], ["Ga", 0.1636, 0.332, 0.9999], ["Ga", 0.3308, 0.6624, 0.9997], ["Ga", 0.3202, 0.1588, 0.9988], ["Ga", 0.4984, 0.498, 0.0071], ["Ga", 0.6606, 0.837, 0.9977], ["Ga", 0.4979, 0.0018, 0.999], ["Ga", 0.663, 0.3285, 0.0008], ["Ga", 0.8285, 0.6635, 0.9985], ["Ga", 0.8372, 0.1685, 0.9995], ["N", 0.1623, 0.6573, 0.0139], ["N", 0.3308, 0.999, 0.0131], ["N", 0.1585, 0.1629, 0.0131], ["N", 0.3312, 0.4971, 0.0138], ["N", 0.4944, 0.8325, 0.0126], ["N", 0.4915, 0.3263, 0.0129], ["N", 0.6638, 0.6696, 0.0124], ["N", 0.8296, 0.9972, 0.0128], ["N", 0.6672, 0.1637, 0.0131], ["N", 0.8241, 0.4987, 0.0141], ["N", 0.9984, 0.829, 0.012], ["N", 0.9988, 0.3349, 0.0136], ["Ga", 0.1661, 0.6652, 0.0535], ["Ga", 0.3336, 0.9999, 0.0531], ["Ga", 0.1655, 0.166, 0.053], ["Ga", 0.3313, 0.4998, 0.0542], ["Ga", 0.4997, 0.8336, 0.0527], ["Ga", 0.4988, 0.3305, 0.0538], ["Ga", 0.6687, 0.6696, 0.0535], ["Ga", 0.8331, 0.9999, 0.0528], ["Ga", 0.6671, 0.1656, 0.0531], ["Ga", 0.8326, 0.5003, 0.0535], ["Ga", 0.0001, 0.8331, 0.0526], ["Ga", 0.9996, 0.3335, 0.0533], ["N", 0.0, 0.5, 0.0664], ["N", 0.1667, 0.8333, 0.0664], ["N", 0.0, 0.0, 0.0664], ["N", 0.1667, 0.3333, 0.0664], ["N", 0.3333, 0.6667, 0.0664], ["N", 0.3333, 0.1667, 0.0664], ["N", 0.5, 0.5, 0.0664], ["N", 0.6667, 0.8333, 0.0664], ["N", 0.5, 0.0, 0.0664], ["N", 0.6667, 0.3333, 0.0664], ["N", 0.8333, 0.6667, 0.0664], ["N", 0.8333, 0.1667, 0.0664], ["Ga", 0.0, 0.5, 0.1066], ["Ga", 0.1667, 0.8333, 0.1066], ["Ga", 0.0, 0.0, 0.1066], ["Ga", 0.1667, 0.3333, 0.1066], ["Ga", 0.3333, 0.6667, 0.1066], ["Ga", 0.3333, 0.1667, 0.1066], ["Ga", 0.5, 0.5, 0.1066], ["Ga", 0.6667, 0.8333, 0.1066], ["Ga", 0.5, 0.0, 0.1066], ["Ga", 0.6667, 0.3333, 0.1066], ["Ga", 0.8333, 0.6667, 0.1066], ["Ga", 0.8333, 0.1667, 0.1066], ["N", 0.1667, 0.6667, 0.1198], ["N", 0.3333, 1.0, 0.1198], ["N", 0.1667, 0.1667, 0.1198], ["N", 0.3333, 0.5, 0.1198], ["N", 0.5, 0.8333, 0.1198], ["N", 0.5, 0.3333, 0.1198], ["N", 0.6667, 0.6667, 0.1198], ["N", 0.8333, 1.0, 0.1198], ["N", 0.6667, 0.1667, 0.1198], ["N", 0.8333, 0.5, 0.1198], ["N", 0.0, 0.8333, 0.1198], ["N", 1.0, 0.3333, 0.1198], ["Ga", 0.1667, 0.6667, 0.1599], ["Ga", 0.3333, 1.0, 0.1599], ["Ga", 0.1667, 0.1667, 0.1599], ["Ga", 0.3333, 0.5, 0.1599], ["Ga", 0.5, 0.8333, 0.1599], ["Ga", 0.5, 0.3333, 0.1599], ["Ga", 0.6667, 0.6667, 0.1599], ["Ga", 0.8333, 1.0, 0.1599], ["Ga", 0.6667, 0.1667, 0.1599], ["Ga", 0.8333, 0.5, 0.1599], ["Ga", 0.0, 0.8333, 0.1599], ["Ga", 1.0, 0.3333, 0.1599], ["N", 0.0, 0.5, 0.1731], ["N", 0.1667, 0.8333, 0.1731], ["N", 0.0, 0.0, 0.1731], ["N", 0.1667, 0.3333, 0.1731], ["N", 0.3333, 0.6667, 0.1731], ["N", 0.3333, 0.1667, 0.1731], ["N", 0.5, 0.5, 0.1731], ["N", 0.6667, 0.8333, 0.1731], ["N", 0.5, 0.0, 0.1731], ["N", 0.6667, 0.3333, 0.1731], ["N", 0.8333, 0.6667, 0.1731], ["N", 0.8333, 0.1667, 0.1731], ["Ga", 0.0, 0.5, 0.2132], ["Ga", 0.1667, 0.8333, 0.2132], ["Ga", 0.0, 0.0, 0.2132], ["Ga", 0.1667, 0.3333, 0.2132], ["Ga", 0.3333, 0.6667, 0.2132], ["Ga", 0.3333, 0.1667, 0.2132], ["Ga", 0.5, 0.5, 0.2132], ["Ga", 0.6667, 0.8333, 0.2132], ["Ga", 0.5, 0.0, 0.2132], ["Ga", 0.6667, 0.3333, 0.2132], ["Ga", 0.8333, 0.6667, 0.2132], ["Ga", 0.8333, 0.1667, 0.2132], ["N", 0.1667, 0.6667, 0.2264], ["N", 0.3333, 1.0, 0.2264], ["N", 0.1667, 0.1667, 0.2264], ["N", 0.3333, 0.5, 0.2264], ["N", 0.5, 0.8333, 0.2264], ["N", 0.5, 0.3333, 0.2264], ["N", 0.6667, 0.6667, 0.2264], ["N", 0.8333, 1.0, 0.2264], ["N", 0.6667, 0.1667, 0.2264], ["N", 0.8333, 0.5, 0.2264], ["N", 0.0, 0.8333, 0.2264], ["N", 1.0, 0.3333, 0.2264], ["H", 0.3333, 1.0, 0.2473], ["H", 0.1667, 0.1667, 0.2473], ["H", 0.3333, 0.5, 0.2473], ["H", 0.5, 0.8333, 0.2473], ["H", 0.6667, 0.6667, 0.2473], ["H", 0.6667, 0.1667, 0.2473], ["H", 0.8333, 0.5, 0.2473], ["H", 0.0, 0.8333, 0.2473], ["H", 1.0, 0.3333, 0.2473], ["Ca", 0.4894, 0.8568, 0.6444], ["Y", 0.7295, 0.7157, 0.7024], ["Y", 0.3696, 0.5845, 0.8228], ["O", 0.0696, 0.6796, 0.7764], ["Y", 0.7925, 0.8113, 0.934], ["O", 0.5616, 0.287, 0.6604], ["Y", 0.9547, 0.7814, 0.7565], ["Y", 0.1263, 0.5019, 0.9424], ["Y", 0.559, 0.5318, 0.7609], ["Y", 0.2402, 0.8574, 0.7008], ["O", 0.1886, 0.8034, 0.9639], ["O", 0.5084, 0.2123, 0.7252], ["O", 0.9997, 0.0061, 0.613], ["O", 0.0801, 0.7424, 0.6698], ["O", 0.8291, 0.8321, 0.8514], ["O", 0.2053, 0.6572, 0.9077], ["Y", 0.3273, 0.5251, 0.7042], ["O", 0.3292, 0.644, 0.9622], ["O", 0.9962, 0.1675, 0.7677], ["O", 0.5011, 0.0143, 0.9609], ["O", 0.3122, 0.9832, 0.9137], ["O", 0.701, 0.3489, 0.6103], ["O", 0.8956, 0.4701, 0.6522], ["O", 0.3878, 0.0368, 0.7977], ["Y", 0.429, 0.2987, 0.6933], ["O", 0.4102, 0.9545, 0.6743], ["Y", 0.8341, 0.6596, 0.8721], ["O", 0.9877, 0.0354, 0.665], ["Y", 0.2146, 0.3259, 0.7654], ["O", 0.7289, 0.7511, 0.7627], ["O", 0.3548, 0.5528, 0.7516], ["O", 0.369, 0.8941, 0.7382], ["O", 0.2881, 0.1358, 0.9614], ["Y", 0.3869, 0.0785, 0.6404], ["Y", 0.0765, 0.074, 0.7065], ["O", 0.5439, 0.5629, 0.8057], ["Y", 0.7601, 0.3118, 0.8692], ["O", 0.5575, 0.789, 0.8379], ["Y", 0.8107, 0.9883, 0.6372], ["O", 0.6723, 0.6994, 0.8971], ["O", 0.9548, 0.4924, 0.9634], ["Ca", 0.4575, 0.5201, 0.8995], ["O", 0.2485, 0.0921, 0.6751], ["Ca", 0.5969, 0.0685, 0.7039], ["O", 0.5406, 0.5113, 0.613], ["O", 0.3333, 0.7463, 0.8016], ["O", 0.8836, 0.4984, 0.8955], ["Ca", 0.1586, 0.8053, 0.8827], ["O", 0.8051, 0.6569, 0.9611], ["O", 0.9423, 0.3685, 0.8424], ["Ca", 0.8984, 0.5224, 0.8131], ["Ca", 0.475, 0.0204, 0.8809], ["Ca", 0.9629, 0.2111, 0.8133], ["O", 0.184, 0.3948, 0.8052], ["Y", 0.6889, 0.0588, 0.9354], ["O", 0.307, 0.3824, 0.6668], ["Y", 0.782, 0.4796, 0.9359], ["O", 0.7114, 0.4499, 0.8451], ["O", 0.8519, 0.1764, 0.6149], ["O", 0.9764, 0.8047, 0.9088], ["O", 0.1672, 0.344, 0.9626], ["O", 0.9777, 0.8528, 0.7981], ["Ca", 0.0962, 0.6347, 0.6298], ["O", 0.6444, 0.1976, 0.9087], ["Y", 0.7099, 0.5121, 0.6365], ["Y", 0.357, 0.0801, 0.7567], ["O", 0.1478, 0.9542, 0.7331], ["O", 0.5371, 0.8899, 0.9059], ["Y", 0.4747, 0.2, 0.9357], ["O", 0.2279, 0.2873, 0.7191], ["Y", 0.1339, 0.9272, 0.9412], ["O", 0.024, 0.6892, 0.8459], ["O", 0.1745, 0.6167, 0.7127], ["O", 0.7868, 0.7147, 0.6611], ["Y", 0.9537, 0.5367, 0.6947], ["O", 0.6844, 0.1107, 0.7484], ["O", 0.8376, 0.014, 0.9118], ["O", 0.4532, 0.6743, 0.6726], ["O", 0.6536, 0.0882, 0.8521], ["O", 0.8038, 0.3231, 0.7044], ["O", 0.3152, 0.676, 0.6157], ["Y", 0.165, 0.2013, 0.6394], ["O", 0.5223, 0.0359, 0.6151], ["Y", 0.0233, 0.1733, 0.9364], ["O", 0.3928, 0.2962, 0.7723], ["Y", 0.175, 0.8374, 0.8141], ["O", 0.7421, 0.9865, 0.8008], ["Y", 0.1095, 0.4871, 0.8749], ["O", 0.1855, 0.8672, 0.6169], ["O", 0.9841, 0.9809, 0.9605], ["Y", 0.795, 0.0031, 0.7571], ["Y", 0.5223, 0.9499, 0.8177], ["O", 0.6459, 0.3156, 0.964], ["O", 0.8524, 0.6273, 0.7204], ["O", 0.8676, 0.18, 0.962], ["O", 0.6399, 0.8223, 0.6148], ["Ca", 0.5377, 0.3521, 0.8115], ["Y", 0.6908, 0.8876, 0.8741], ["O", 0.3215, 0.9018, 0.849], ["Y", 0.7449, 0.2477, 0.6445], ["O", 0.6592, 0.8577, 0.9604], ["Y", 0.3687, 0.8191, 0.9364], ["O", 0.1884, 0.3731, 0.6142], ["Y", 0.3914, 0.5441, 0.6349], ["O", 0.8924, 0.6699, 0.612], ["O", 0.31, 0.5117, 0.8649], ["O", 0.5537, 0.4037, 0.9174], ["O", 0.6977, 0.047, 0.6647], ["O", 0.0688, 0.3484, 0.9086], ["O", 0.3148, 0.1849, 0.6134], ["Y", 0.7432, 0.7913, 0.8107], ["O", 0.5334, 0.518, 0.7133], ["Y", 0.0009, 0.8471, 0.643], ["Y", 0.7178, 0.3162, 0.7436], ["Y", 0.2617, 0.6927, 0.7587], ["O", 0.864, 0.925, 0.7204], ["O", 0.7092, 0.4425, 0.7788]]}, "structure_after_r2scan": {"lattice_angstrom": [[9.567, 5.524, 0.0], [-9.567, 5.524, 0.0], [0.0, 0.0, 48.72]], "sites_fractional": [["Ga", 0.998, 0.5004, 0.5673], ["Ga", 0.1734, 0.8475, 0.5785], ["Ga", 0.0038, 0.0041, 0.5755], ["Ga", 0.1736, 0.3407, 0.5773], ["Ga", 0.3378, 0.6723, 0.5775], ["Ga", 0.3353, 0.1728, 0.5762], ["Ga", 0.5116, 0.503, 0.5756], ["Ga", 0.6657, 0.8316, 0.5775], ["Ga", 0.5075, 0.0058, 0.5775], ["Ga", 0.6697, 0.3313, 0.5746], ["Ga", 0.8443, 0.6736, 0.5755], ["Ga", 0.8365, 0.1699, 0.5773], ["N", 0.1678, 0.6721, 0.5645], ["N", 0.3394, 0.0062, 0.5635], ["N", 0.1689, 0.1732, 0.5627], ["N", 0.3419, 0.5068, 0.5637], ["N", 0.5015, 0.8361, 0.5634], ["N", 0.5037, 0.3343, 0.5623], ["N", 0.6756, 0.6716, 0.5628], ["N", 0.8337, 0.0012, 0.5636], ["N", 0.6725, 0.1672, 0.5621], ["N", 0.8335, 0.5029, 0.5609], ["N", 0.0082, 0.8403, 0.5624], ["N", 0.0047, 0.3358, 0.5628], ["Ga", 0.1697, 0.6706, 0.5226], ["Ga", 0.3347, 0.0012, 0.5235], ["Ga", 0.1671, 0.1674, 0.5229], ["Ga", 0.3347, 0.501, 0.5234], ["Ga", 0.5009, 0.8344, 0.5234], ["Ga", 0.4998, 0.3331, 0.5226], ["Ga", 0.6679, 0.668, 0.523], ["Ga", 0.8328, 0.9995, 0.5235], ["Ga", 0.667, 0.1658, 0.5227], ["Ga", 0.8309, 0.5004, 0.5212], ["Ga", 0.0015, 0.8346, 0.5228], ["Ga", 0.0004, 0.3305, 0.5221], ["N", 0.0, 0.5, 0.5094], ["N", 0.1667, 0.8333, 0.5094], ["N", 0.0, 0.0, 0.5094], ["N", 0.1667, 0.3333, 0.5094], ["N", 0.3333, 0.6667, 0.5094], ["N", 0.3333, 0.1667, 0.5094], ["N", 0.5, 0.5, 0.5094], ["N", 0.6667, 0.8333, 0.5094], ["N", 0.5, 0.0, 0.5094], ["N", 0.6667, 0.3333, 0.5094], ["N", 0.8333, 0.6667, 0.5094], ["N", 0.8333, 0.1667, 0.5094], ["Ga", 0.0, 0.5, 0.4693], ["Ga", 0.1667, 0.8333, 0.4693], ["Ga", 0.0, 0.0, 0.4693], ["Ga", 0.1667, 0.3333, 0.4693], ["Ga", 0.3333, 0.6667, 0.4693], ["Ga", 0.3333, 0.1667, 0.4693], ["Ga", 0.5, 0.5, 0.4693], ["Ga", 0.6667, 0.8333, 0.4693], ["Ga", 0.5, 0.0, 0.4693], ["Ga", 0.6667, 0.3333, 0.4693], ["Ga", 0.8333, 0.6667, 0.4693], ["Ga", 0.8333, 0.1667, 0.4693], ["N", 0.1667, 0.6667, 0.4561], ["N", 0.3333, 1.0, 0.4561], ["N", 0.1667, 0.1667, 0.4561], ["N", 0.3333, 0.5, 0.4561], ["N", 0.5, 0.8333, 0.4561], ["N", 0.5, 0.3333, 0.4561], ["N", 0.6667, 0.6667, 0.4561], ["N", 0.8333, 1.0, 0.4561], ["N", 0.6667, 0.1667, 0.4561], ["N", 0.8333, 0.5, 0.4561], ["N", 0.0, 0.8333, 0.4561], ["N", 1.0, 0.3333, 0.4561], ["Ga", 0.1667, 0.6667, 0.416], ["Ga", 0.3333, 1.0, 0.416], ["Ga", 0.1667, 0.1667, 0.416], ["Ga", 0.3333, 0.5, 0.416], ["Ga", 0.5, 0.8333, 0.416], ["Ga", 0.5, 0.3333, 0.416], ["Ga", 0.6667, 0.6667, 0.416], ["Ga", 0.8333, 1.0, 0.416], ["Ga", 0.6667, 0.1667, 0.416], ["Ga", 0.8333, 0.5, 0.416], ["Ga", 0.0, 0.8333, 0.416], ["Ga", 1.0, 0.3333, 0.416], ["N", 0.0, 0.5, 0.4028], ["N", 0.1667, 0.8333, 0.4028], ["N", 0.0, 0.0, 0.4028], ["N", 0.1667, 0.3333, 0.4028], ["N", 0.3333, 0.6667, 0.4028], ["N", 0.3333, 0.1667, 0.4028], ["N", 0.5, 0.5, 0.4028], ["N", 0.6667, 0.8333, 0.4028], ["N", 0.5, 0.0, 0.4028], ["N", 0.6667, 0.3333, 0.4028], ["N", 0.8333, 0.6667, 0.4028], ["N", 0.8333, 0.1667, 0.4028], ["Ga", 0.0, 0.5, 0.3627], ["Ga", 0.1667, 0.8333, 0.3627], ["Ga", 0.0, 0.0, 0.3627], ["Ga", 0.1667, 0.3333, 0.3627], ["Ga", 0.3333, 0.6667, 0.3627], ["Ga", 0.3333, 0.1667, 0.3627], ["Ga", 0.5, 0.5, 0.3627], ["Ga", 0.6667, 0.8333, 0.3627], ["Ga", 0.5, 0.0, 0.3627], ["Ga", 0.6667, 0.3333, 0.3627], ["Ga", 0.8333, 0.6667, 0.3627], ["Ga", 0.8333, 0.1667, 0.3627], ["N", 0.1667, 0.6667, 0.3495], ["N", 0.3333, 1.0, 0.3495], ["N", 0.1667, 0.1667, 0.3495], ["N", 0.3333, 0.5, 0.3495], ["N", 0.5, 0.8333, 0.3495], ["N", 0.5, 0.3333, 0.3495], ["N", 0.6667, 0.6667, 0.3495], ["N", 0.8333, 1.0, 0.3495], ["N", 0.6667, 0.1667, 0.3495], ["N", 0.8333, 0.5, 0.3495], ["N", 0.0, 0.8333, 0.3495], ["N", 1.0, 0.3333, 0.3495], ["H", 0.3333, 1.0, 0.3286], ["H", 0.1667, 0.1667, 0.3286], ["H", 0.3333, 0.5, 0.3286], ["H", 0.5, 0.8333, 0.3286], ["H", 0.6667, 0.6667, 0.3286], ["H", 0.6667, 0.1667, 0.3286], ["H", 0.8333, 0.5, 0.3286], ["H", 0.0, 0.8333, 0.3286], ["H", 1.0, 0.3333, 0.3286], ["Ga", 0.9884, 0.4958, 0.0005], ["Ga", 0.1687, 0.8239, 0.0009], ["Ga", 0.9938, 0.9934, 0.9991], ["Ga", 0.1636, 0.3309, 0.9998], ["Ga", 0.3302, 0.661, 0.9999], ["Ga", 0.3207, 0.1579, 0.9984], ["Ga", 0.4983, 0.4974, 0.0066], ["Ga", 0.6611, 0.8354, 0.9978], ["Ga", 0.4984, 0.0005, 0.9989], ["Ga", 0.6631, 0.3273, 0.0006], ["Ga", 0.8283, 0.662, 0.9987], ["Ga", 0.8374, 0.1674, 0.9993], ["N", 0.1621, 0.6565, 0.0139], ["N", 0.3316, 0.9983, 0.013], ["N", 0.1591, 0.1617, 0.0128], ["N", 0.331, 0.4958, 0.0139], ["N", 0.4947, 0.8314, 0.0125], ["N", 0.4918, 0.3258, 0.0126], ["N", 0.664, 0.6685, 0.0126], ["N", 0.8304, 0.9964, 0.0127], ["N", 0.6676, 0.1628, 0.013], ["N", 0.8243, 0.4973, 0.014], ["N", 0.9989, 0.828, 0.012], ["N", 0.9989, 0.334, 0.0135], ["Ga", 0.166, 0.6651, 0.0534], ["Ga", 0.3337, 1.0, 0.0529], ["Ga", 0.1655, 0.1658, 0.0528], ["Ga", 0.3312, 0.4996, 0.054], ["Ga", 0.4997, 0.8336, 0.0526], ["Ga", 0.4987, 0.3303, 0.0536], ["Ga", 0.6685, 0.6694, 0.0534], ["Ga", 0.8332, 0.9999, 0.0527], ["Ga", 0.6671, 0.1654, 0.0529], ["Ga", 0.8326, 0.5001, 0.0534], ["Ga", 0.0001, 0.833, 0.0525], ["Ga", 0.9995, 0.3334, 0.0531], ["N", 0.0, 0.5, 0.0664], ["N", 0.1667, 0.8333, 0.0664], ["N", 0.0, 0.0, 0.0664], ["N", 0.1667, 0.3333, 0.0664], ["N", 0.3333, 0.6667, 0.0664], ["N", 0.3333, 0.1667, 0.0664], ["N", 0.5, 0.5, 0.0664], ["N", 0.6667, 0.8333, 0.0664], ["N", 0.5, 0.0, 0.0664], ["N", 0.6667, 0.3333, 0.0664], ["N", 0.8333, 0.6667, 0.0664], ["N", 0.8333, 0.1667, 0.0664], ["Ga", 0.0, 0.5, 0.1066], ["Ga", 0.1667, 0.8333, 0.1066], ["Ga", 0.0, 0.0, 0.1066], ["Ga", 0.1667, 0.3333, 0.1066], ["Ga", 0.3333, 0.6667, 0.1066], ["Ga", 0.3333, 0.1667, 0.1066], ["Ga", 0.5, 0.5, 0.1066], ["Ga", 0.6667, 0.8333, 0.1066], ["Ga", 0.5, 0.0, 0.1066], ["Ga", 0.6667, 0.3333, 0.1066], ["Ga", 0.8333, 0.6667, 0.1066], ["Ga", 0.8333, 0.1667, 0.1066], ["N", 0.1667, 0.6667, 0.1198], ["N", 0.3333, 1.0, 0.1198], ["N", 0.1667, 0.1667, 0.1198], ["N", 0.3333, 0.5, 0.1198], ["N", 0.5, 0.8333, 0.1198], ["N", 0.5, 0.3333, 0.1198], ["N", 0.6667, 0.6667, 0.1198], ["N", 0.8333, 1.0, 0.1198], ["N", 0.6667, 0.1667, 0.1198], ["N", 0.8333, 0.5, 0.1198], ["N", 0.0, 0.8333, 0.1198], ["N", 1.0, 0.3333, 0.1198], ["Ga", 0.1667, 0.6667, 0.1599], ["Ga", 0.3333, 1.0, 0.1599], ["Ga", 0.1667, 0.1667, 0.1599], ["Ga", 0.3333, 0.5, 0.1599], ["Ga", 0.5, 0.8333, 0.1599], ["Ga", 0.5, 0.3333, 0.1599], ["Ga", 0.6667, 0.6667, 0.1599], ["Ga", 0.8333, 1.0, 0.1599], ["Ga", 0.6667, 0.1667, 0.1599], ["Ga", 0.8333, 0.5, 0.1599], ["Ga", 0.0, 0.8333, 0.1599], ["Ga", 1.0, 0.3333, 0.1599], ["N", 0.0, 0.5, 0.1731], ["N", 0.1667, 0.8333, 0.1731], ["N", 0.0, 0.0, 0.1731], ["N", 0.1667, 0.3333, 0.1731], ["N", 0.3333, 0.6667, 0.1731], ["N", 0.3333, 0.1667, 0.1731], ["N", 0.5, 0.5, 0.1731], ["N", 0.6667, 0.8333, 0.1731], ["N", 0.5, 0.0, 0.1731], ["N", 0.6667, 0.3333, 0.1731], ["N", 0.8333, 0.6667, 0.1731], ["N", 0.8333, 0.1667, 0.1731], ["Ga", 0.0, 0.5, 0.2132], ["Ga", 0.1667, 0.8333, 0.2132], ["Ga", 0.0, 0.0, 0.2132], ["Ga", 0.1667, 0.3333, 0.2132], ["Ga", 0.3333, 0.6667, 0.2132], ["Ga", 0.3333, 0.1667, 0.2132], ["Ga", 0.5, 0.5, 0.2132], ["Ga", 0.6667, 0.8333, 0.2132], ["Ga", 0.5, 0.0, 0.2132], ["Ga", 0.6667, 0.3333, 0.2132], ["Ga", 0.8333, 0.6667, 0.2132], ["Ga", 0.8333, 0.1667, 0.2132], ["N", 0.1667, 0.6667, 0.2264], ["N", 0.3333, 1.0, 0.2264], ["N", 0.1667, 0.1667, 0.2264], ["N", 0.3333, 0.5, 0.2264], ["N", 0.5, 0.8333, 0.2264], ["N", 0.5, 0.3333, 0.2264], ["N", 0.6667, 0.6667, 0.2264], ["N", 0.8333, 1.0, 0.2264], ["N", 0.6667, 0.1667, 0.2264], ["N", 0.8333, 0.5, 0.2264], ["N", 0.0, 0.8333, 0.2264], ["N", 1.0, 0.3333, 0.2264], ["H", 0.3333, 1.0, 0.2473], ["H", 0.1667, 0.1667, 0.2473], ["H", 0.3333, 0.5, 0.2473], ["H", 0.5, 0.8333, 0.2473], ["H", 0.6667, 0.6667, 0.2473], ["H", 0.6667, 0.1667, 0.2473], ["H", 0.8333, 0.5, 0.2473], ["H", 0.0, 0.8333, 0.2473], ["H", 1.0, 0.3333, 0.2473], ["Ca", 0.499, 0.8492, 0.6449], ["Y", 0.7363, 0.6926, 0.7059], ["Y", 0.3688, 0.5637, 0.8232], ["O", 0.0768, 0.6611, 0.7759], ["Y", 0.7939, 0.806, 0.9338], ["O", 0.5641, 0.2782, 0.6602], ["Y", 0.9583, 0.7623, 0.757], ["Y", 0.1245, 0.4963, 0.9419], ["Y", 0.5552, 0.5085, 0.7612], ["Y", 0.2542, 0.838, 0.7015], ["O", 0.1895, 0.802, 0.964], ["O", 0.5198, 0.2056, 0.7253], ["O", 0.0055, 0.0006, 0.6132], ["O", 0.0933, 0.7391, 0.67], ["O", 0.8308, 0.8191, 0.851], ["O", 0.2065, 0.6522, 0.9077], ["Y", 0.3251, 0.5057, 0.7045], ["O", 0.3257, 0.6387, 0.9625], ["O", 0.0005, 0.1368, 0.7708], ["O", 0.5033, 0.0101, 0.9607], ["O", 0.3145, 0.977, 0.9135], ["O", 0.7016, 0.3395, 0.6107], ["O", 0.912, 0.4693, 0.6497], ["O", 0.3874, 0.0104, 0.7972], ["Y", 0.4324, 0.2855, 0.6932], ["O", 0.4198, 0.949, 0.6746], ["Y", 0.8363, 0.6484, 0.8723], ["O", 0.9866, 0.0163, 0.6655], ["Y", 0.2136, 0.3011, 0.7661], ["O", 0.7255, 0.7265, 0.7619], ["O", 0.3517, 0.5292, 0.7521], ["O", 0.3864, 0.8786, 0.7387], ["O", 0.2905, 0.132, 0.9609], ["Y", 0.3908, 0.0672, 0.6403], ["Y", 0.0858, 0.053, 0.7064], ["O", 0.5423, 0.5414, 0.8059], ["Y", 0.762, 0.2997, 0.8693], ["O", 0.5573, 0.7684, 0.8383], ["Y", 0.8207, 0.9929, 0.6361], ["O", 0.6773, 0.6899, 0.8971], ["O", 0.9553, 0.4899, 0.9633], ["Ca", 0.4609, 0.5151, 0.899], ["O", 0.2539, 0.0854, 0.6742], ["Ca", 0.6099, 0.0666, 0.7034], ["O", 0.5392, 0.5064, 0.613], ["O", 0.3327, 0.725, 0.8024], ["O", 0.8817, 0.4854, 0.8957], ["Ca", 0.1623, 0.8005, 0.8828], ["O", 0.8031, 0.6518, 0.9613], ["O", 0.9419, 0.3558, 0.8425], ["Ca", 0.8969, 0.5153, 0.8125], ["Ca", 0.4788, 0.0074, 0.8808], ["Ca", 0.964, 0.2003, 0.8142], ["O", 0.1833, 0.3759, 0.8053], ["Y", 0.6893, 0.0493, 0.9351], ["O", 0.3096, 0.3693, 0.6674], ["Y", 0.7816, 0.476, 0.9359], ["O", 0.7132, 0.4373, 0.845], ["O", 0.8558, 0.1777, 0.6148], ["O", 0.9773, 0.7954, 0.9087], ["O", 0.1658, 0.3396, 0.9625], ["O", 0.9605, 0.7999, 0.7997], ["Ca", 0.1101, 0.6338, 0.6294], ["O", 0.6427, 0.1856, 0.9082], ["Y", 0.7064, 0.5014, 0.636], ["Y", 0.3691, 0.0644, 0.7564], ["O", 0.1612, 0.9349, 0.7332], ["O", 0.5386, 0.8773, 0.9061], ["Y", 0.477, 0.1936, 0.9352], ["O", 0.228, 0.266, 0.7197], ["Y", 0.1353, 0.9234, 0.9407], ["O", 0.0331, 0.6683, 0.8473], ["O", 0.1753, 0.6012, 0.7129], ["O", 0.7996, 0.6794, 0.666], ["Y", 0.9587, 0.5323, 0.6922], ["O", 0.7202, 0.1245, 0.7459], ["O", 0.8402, 0.0071, 0.9115], ["O", 0.4396, 0.6592, 0.6726], ["O", 0.6595, 0.0693, 0.8526], ["O", 0.803, 0.3148, 0.6986], ["O", 0.3229, 0.6708, 0.6154], ["Y", 0.1697, 0.1878, 0.64], ["O", 0.521, 0.0213, 0.6148], ["Y", 0.0234, 0.1695, 0.9361], ["O", 0.3912, 0.2725, 0.7734], ["Y", 0.1815, 0.8136, 0.8142], ["O", 0.7327, 0.9611, 0.7994], ["Y", 0.1083, 0.4831, 0.8742], ["O", 0.1838, 0.8595, 0.6167], ["O", 0.9855, 0.9764, 0.9604], ["Y", 0.8, 0.9896, 0.7569], ["Y", 0.524, 0.9301, 0.8181], ["O", 0.6459, 0.3127, 0.9638], ["O", 0.8483, 0.5904, 0.7239], ["O", 0.8664, 0.174, 0.9618], ["O", 0.6523, 0.821, 0.6151], ["Ca", 0.5399, 0.3332, 0.8116], ["Y", 0.6952, 0.8784, 0.8735], ["O", 0.3262, 0.8892, 0.8492], ["Y", 0.7542, 0.2484, 0.6464], ["O", 0.6602, 0.8516, 0.9604], ["Y", 0.3691, 0.8129, 0.9365], ["O", 0.1876, 0.3603, 0.6148], ["Y", 0.3851, 0.5298, 0.6352], ["O", 0.883, 0.6672, 0.612], ["O", 0.3066, 0.4977, 0.8652], ["O", 0.5539, 0.3965, 0.9169], ["O", 0.7052, 0.0413, 0.6645], ["O", 0.0656, 0.3425, 0.9083], ["O", 0.3209, 0.1777, 0.6136], ["Y", 0.7378, 0.7673, 0.8105], ["O", 0.5325, 0.5022, 0.7136], ["Y", 0.9985, 0.8325, 0.6436], ["Y", 0.7345, 0.3247, 0.7404], ["Y", 0.2676, 0.6747, 0.759], ["O", 0.8817, 0.9011, 0.7232], ["O", 0.7067, 0.4222, 0.7785]]}, "definitions": "The barrier for holes is the channel's valence edge less the insulator's, and that for electrons is the insulator's conduction edge less the channel's. By our own rule, the glass's valence edge passes over one filled level for every 20 anions, which in oxides usually puts it 0.2 to 0.7 eV under the highest, and with nitrogen can put it further. Its conduction edge passes over up to as many empty levels that are spread over fewer than ten atoms.", "run_times": ["r²SCAN and HSE06 on the channel's crystal (4 atoms): 11 s on 16 vCPUs (Intel Xeon).", "melt, quench and vibrations of the glass with PET-MAD, 6 runs (96 atoms): 1,374 to 2,374 s each on 4 vCPUs (AMD EPYC).", "r²SCAN relaxation of the glass in the DFT code, 6 runs (96 atoms): 204 to 622 s each on 16 vCPUs (AMD EPYC, Intel Xeon).", "levels of the glass in the DFT code, once with HSE06 and twice with dielectric-dependent PBE0, 6 runs (96 atoms): 176 to 250 s each on 16 vCPUs (AMD EPYC).", "melt and quench of the insulator on the channel with PET-MAD, 10 runs (285 atoms): 653 to 2,272 s each on 16 vCPUs (AMD EPYC, Intel Xeon).", "r²SCAN relaxation of the stack in the DFT code, 10 runs (375 atoms): 393 to 1,110 s each on 16 vCPUs (AMD EPYC, Intel Xeon)."]}